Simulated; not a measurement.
{"formula": "TiV2Au", "space_group": "Ama2", "property": "Bader charges", "method": {"name": "r²SCAN, with Bader's analysis of the density", "program": "our DFT code", "known_error": "In our tests on over 100 crystals, our DFT code's and VASP's mean charges of an element differed by 0.01 e in the median, and by about 0.3 e at most, in perchlorates, where our DFT code's match a calculation with all the electrons."}, "notes": ["Sites are numbered by element in the order of the structure's list, and are given only where an element's atoms differ by 0.05 e or more.", "A Bader charge is not an oxidation state: in a salt it's usually smaller, and in an alloy it also counts how the atoms share the space.", "Our own script averages the atoms' charges, and gives any maximum of the density on a bond between two like atoms of a non-metal or metalloid to those atoms.", "Electrons between the atoms, as in an electride, count as an atom's unless the density has a maximum there.", "The values leave out spin–orbit coupling.", "The remaining notes are on the crystal's structure and ground state.", "r²SCAN can give a metal moments that are too large, or that the real one lacks, and can choose the wrong order."], "caution": "The crystal's structure or ground state is in some doubt; see the notes after the results.", "structure": {"cell": {"a": 4.937, "b": 7.052, "c": 6.985}, "sites": [["Ti", "4b", 0.25, 0.1297, 0], ["V", "4a", 0, 0, 0.3873], ["V", "4b", 0.25, 0.3827, 0.2502], ["Au", "4b", 0.25, 0.256, 0.6278]], "relaxed_in": "r²SCAN", "starting_structure": "a calculated one from the Open Quantum Materials Database"}, "values": {"mean_charges_e": {"Ti": 1.13, "V": 0.52, "Au": -2.17}, "charges_of_unlike_sites_e": {"V1": 0.59, "V2": 0.45}, "mean_basin_volumes_Å3": {"Ti": 10.8, "V": 12.8, "Au": 24.4}}, "ground_state": {"method": "r²SCAN", "program": "our DFT code", "energy_above_hull_meV_per_atom": 14, "magnetic_order": "antiferromagnetic", "kind_of_order_is_decided_in_this_method": false}, "notes_on_the_results": {"notes": ["The remaining notes are on the crystal's structure and ground state.", "The magnetic order is undecided, since the lowest states are too close to rank with confidence."]}, "run_times": {"this_property": ["Our DFT code, r²SCAN single point with Bader charges (8 atoms, 700 k-points, spin-polarised): 3.4 min on 16 vCPUs (AMD EPYC)."]}}